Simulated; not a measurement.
{"formula": "Hf2N2Se", "space_group": "P6_3/mmc", "property": "point defect", "of": {"defect": "As on Se's site"}, "method": {"name": "r²SCAN supercell at one k-point, searched from several starting structures in PBEsol, corrected for its size, and set against HSE06's band edges", "program": "VASP 6.6.1, with our DFT code for the band edges and the permittivity, and pydefect 0.10.1 for the correction", "known_error": "Twenty-four acceptors' levels were 0.26 eV from measured ones on average, and mostly too deep; formation energies were 0.5 eV off for Schottky and Frenkel pairs, nearly all in halides, and a like calculation of neutral oxygen vacancies was 0.8 eV off."}, "notes": ["Charges from +1 to −1 were calculated, in a supercell of 70 atoms whose images lie 9.6 Å apart. There, at one mean-value k-point, away from Γ, VASP relaxed eight defect structures with PBEsol, and then, with r²SCAN, the best at each charge that the defect held. A relaxation stops, often at its first step in the second functional, once it is predicted to gain under 4 meV more in the first or 8 meV in the second, and that gain is counted. One that runs out of steps may have up to 50 meV left. The size correction (after Kumagai and Oba) uses a static permittivity of 18 to 28 by axis."], "caution": "Some of these results are doubtful; see the notes after them.", "structure": {"cell": {"a": 3.616, "c": 13.185}, "sites": [["Hf", "4f", "1/3", "2/3", 0.0981], ["N", "4f", "1/3", "2/3", 0.5659], ["Se", "2b", 0, 0, 0.25]], "relaxed_in": "r²SCAN", "starting_structure": "a calculated one from the Open Quantum Materials Database"}, "values": {"host_band_gap_eV": 1.47, "stable_charges": [1, 0, -1], "transition_levels": [{"charges": "+1/0", "above_valence_band_eV": 0.01, "below_conduction_band_eV": 1.46}, {"charges": "0/-1", "above_valence_band_eV": 0.45, "below_conduction_band_eV": 1.02}], "formation_energy_with_fermi_level_at_valence_band_top_eV": {"+1": 0.6, "0": 0.62, "-1": 1.06}, "formation_energy_with_fermi_level_in_mid_gap_eV": 0.33, "growth_for_these_energies": {"favours_the_defect": "most", "chemical_potentials_from_elements_at_0_K_eV": {"As": 0.0, "Se": -1.66}, "in_equilibrium_with": ["solid Hf₃N₄ from the Materials Project", "solid HfAs₂ from the Materials Project"]}, "unpaired_electrons": {"+1": 0, "0": 1, "-1": 0}}, "ground_state": {"method": "r²SCAN", "program": "our DFT code", "energy_above_hull_meV_per_atom": 0, "magnetic_order": "none"}, "notes_on_the_results": {"notes": ["Aligned by the mean electrostatic potential, HSE06's valence-band top lies 0.32 eV below r²SCAN's, and its conduction-band bottom 0.20 eV above r²SCAN's, whose gap is 0.95 eV with the supercell's settings. These values leave out spin–orbit coupling, which narrows the ground state's gap by 0.04 eV. Unless it is said below, a deep level stays put while those edges move, so its depth changes by that edge's shift.", "At a charge of −1, it has 6 Hf at 2.85 Å and 6 N at 3.22 Å, where Se had 6 Hf at 2.89 Å and 6 N at 3.20 Å. At a charge of 0, with one unpaired electron and 35% of the atoms' spin on one As, it has 6 Hf at 2.83 to 2.94 Å and 6 N at 3.18 to 3.27 Å, where Se had 6 Hf at 2.89 Å and 6 N at 3.20 Å. At a charge of +1, it has 6 Hf at 2.83 to 3.04 Å and 6 N at 3.13 to 3.31 Å, where Se had 6 Hf at 2.89 Å and 6 N at 3.20 Å.", "The following capture's numbers are only for information, and aren't settled, since its level may in truth be shallow. At a charge of 0 the defect can capture an electron from the conduction-band bottom, which frees 1.02 eV. The atoms then move, by 2.2 amu^½ Å in mass-weighted distance, and give 0.32 eV to phonons, so the emission peaks at 0.70 eV. Of that relaxation, 0.13 eV is the correction for the cell's size, mostly for the ions' polarisation beyond it. The motion and its forces are only those within the cell. By the forces that set off that motion, the phonons' mean energy is 40 meV, and so the Huang–Rhys factor is 8.2. That makes the band 0.27 eV wide at half its height in the cold, and 0.33 eV at 300 K. The two states' parabolas cross 0.38 eV up, which is the classical barrier to capture without light. Any error in HSE06's gap passes into these energies.", "N₂ is taken as no richer than at 1000 K and 1 bar, and all else is at 0 K. With the Fermi level less than 0.41 eV below the conduction-band bottom its energy is below zero, so it would form until it had pushed the Fermi level back.", "The level (+1/0) lies inside r²SCAN's own valence band, and would leave the gap if it moved with that edge to HSE06's. The depth of the level (0/−1) is nearly all the valence-band top's move to HSE06's and the size correction, so it may in truth be shallow. The level (+1/0) lies so near the valence-band top that the charge +1 may not be stable. Only the nearest neighbours are listed, so longer bonds may be left out.", "The remaining notes are on the crystal's structure and ground state.", "An estimate puts this formula's other structure higher. It rests on a stored DFT result in VASP's r²SCAN+rVV10, shifted by a fit to the scale of our DFT code's r²SCAN. Only the shift depends on a structure that a learned potential relaxed.", "At its size, the gap in r²SCAN is typically 20 to 40% too narrow, by our tests, and can be under half the real one."]}, "run_times": {"this_property": ["Our DFT code, r²SCAN single point (10 atoms, 98 k-points): 5 s on 4 vCPUs (AMD EPYC).", "Our DFT code, HSE06 single point with band energies (10 atoms, 128 k-points, bands at 1 k-point): 47 s on 16 vCPUs (AMD EPYC).", "Our DFT code, r²SCAN single point with band energies (10 atoms, 192 k-points, bands at 4 k-points): 5 s on 4 vCPUs (AMD EPYC).", "Our DFT code, r²SCAN DFPT Γ-point phonons, permittivity and Born charges with their ground state (10 atoms, 128 k-points, further k-points of its own for the field's response): 25 s on 16 vCPUs (AMD EPYC).", "pydefect, finite-size charge corrections, 17 runs: 2 to 5 s each on 4 vCPUs, summing to 49 s.", "Its runs, timed or not, include those on the perfect crystal, and any on an element, but not those behind its hull of competing phases."]}}